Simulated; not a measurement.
{"formula": "CaFeV(P2O7)2", "space_group": "P1", "property": "relaxed structure and formation energy", "method": {"name": "r²SCAN+U (U = 2.5 eV on Fe and 1 eV on V)", "program": "dft", "known_error": "On oxides and halides with a U in our tests, it missed measured formation enthalpies by 0.03 eV per atom and volumes by 1% on average. Its competing phases and elements may have used any of our builds. Put on one zero, their energies agreed within 0.13 meV per atom in nine of ten, but about one magnetic run in fifty ended in another state."}, "notes": ["A learned potential took the relaxation's first steps, and DFT finished it. No distortion of lower symmetry was looked for, except any that an order of spins or orbitals brings, so the crystal may be unstable against one.", "The hull is built from a list of measured and predicted phases of these elements, in the same method. Most of those were relaxed by a learned potential and then loosely by DFT, which in a few left the potential's cell as it was.", "The energies of the metals with a U, and of O₂, F₂ and Cl₂, each have a shift that is fitted to measured formation enthalpies.", "A label such as P1 counts that element's sites, in the structure's order.", "The formation energy is relative to fcc Ca, Fe's fitted energy, V's fitted energy, black P (measured enthalpies usually start from red P or else from white P, which lies higher) and O₂'s fitted energy.", "In our tests on oxides, the gap in r²SCAN with a U missed measured ones by 0.5 eV on average, and was about as often too wide as too narrow.", "r²SCAN+U can choose the wrong magnetic order, or give one to a crystal that really has none."], "caution": "Some of these results are doubtful; see the notes after them.", "structure": {"cell": {"a": 4.911, "b": 6.754, "c": 8.569, "alpha": 85.54, "beta": 86.99, "gamma": 76.21}, "sites": [["Ca", "1a", -0.0399, 0.0562, -0.0291], ["Fe", "1a", 0.4627, 0.6809, 0.8569], ["V", "1a", 0.8603, 0.2791, 0.3869], ["P", "1a", 0.0045, 0.5084, 0.0711], ["P", "1a", 0.2699, 0.4824, 0.5637], ["P", "1a", 0.4256, 0.1253, 0.1692], ["P", "1a", 0.9483, 0.8795, 0.6293], ["O", "1a", 0.0304, 0.3758, 0.5488], ["O", "1a", 0.1393, 0.9432, 0.7393], ["O", "1a", 0.1358, 0.7194, 0.5177], ["O", "1a", 0.1155, 0.6949, 0.0194], ["O", "1a", 0.2304, 0.1107, 0.3085], ["O", "1a", 0.2668, 0.3153, 0.0544], ["O", "1a", 0.3739, 0.4584, 0.7266], ["O", "1a", 0.4922, 0.428, 0.4329], ["O", "1a", 0.4795, 0.959, 0.0547], ["O", "1a", 0.7261, 0.7931, 0.7156], ["O", "1a", 0.7082, 0.1641, 0.2074], ["O", "1a", 0.7912, 0.4624, 0.9671], ["O", "1a", 0.8177, 0.0559, 0.5117], ["O", "1a", 0.9171, 0.4993, 0.2456]], "relaxed_in": "r²SCAN+U (U = 2.5 eV on Fe and 1 eV on V)", "before_relaxation": {"source": "a calculated one from the Alexandria database", "space_group": "P1", "cell": {"a": 4.961, "b": 7.081, "c": 8.703, "alpha": 84.81, "beta": 86.07, "gamma": 74.84}, "sites": [["Ca", "1a", 0, 0, 0], ["Fe", "1a", 0.4724, 0.6561, 0.8443], ["V", "1a", 0.8606, 0.2792, 0.3902], ["P", "1a", 0.0158, 0.494, 0.071], ["P", "1a", 0.2559, 0.4871, 0.5607], ["P", "1a", 0.4356, 0.1234, 0.1753], ["P", "1a", 0.9287, 0.8749, 0.6305], ["O", "1a", 0.016, 0.3883, 0.5467], ["O", "1a", 0.1057, 0.9151, 0.7548], ["O", "1a", 0.1257, 0.7205, 0.5179], ["O", "1a", 0.1532, 0.6631, 0.0285], ["O", "1a", 0.2398, 0.1134, 0.3159], ["O", "1a", 0.2639, 0.2938, 0.0525], ["O", "1a", 0.3574, 0.4573, 0.7225], ["O", "1a", 0.4823, 0.4295, 0.4313], ["O", "1a", 0.5033, 0.9505, 0.0734], ["O", "1a", 0.6856, 0.7983, 0.6952], ["O", "1a", 0.7141, 0.1673, 0.2083], ["O", "1a", 0.7983, 0.4756, 0.9643], ["O", "1a", 0.828, 0.0598, 0.5183], ["O", "1a", 0.9201, 0.4871, 0.2439]]}}, "values": {"formation_energy_eV_per_atom": -2.509, "energy_above_hull_meV_per_atom": 74, "band_gap_eV": 0.47, "gap_is_direct": false, "least_direct_gap_eV": 1.27, "density_g_per_cm3": 2.99, "volume_Å3_per_atom": 13.1, "magnetic_order": "ferromagnetic", "kind_of_order_is_decided_in_this_method": false, "net_moment_μB_per_formula_unit": 5.0, "dimensions_of_bonding": 3, "is_polar": true, "nearest_neighbours_Å": {"P–O": 1.49, "V–O": 1.83, "Fe–O": 1.97, "Ca–O": 2.24}, "neighbours": {"Ca": "7 O at 2.24 to 2.72 Å", "Fe": "6 O (5 at 1.97 to 2.29 and 1 at 2.64 Å) [FeO₆ octahedron, uneven bonds, angles 72 to 104°]", "V": "6 O at 1.83 to 2.03 Å [VO₆ octahedron, uneven bonds, angles 83 to 96°]", "P1, P2, P3 and P4": "4 O at 1.49 to 1.62 Å", "O1, O5, O8, O13 and O14": "1 P at 1.50 to 1.54 Å and 1 V at 1.83 to 2.01 Å (P–O–V 132 to 148°)", "O2 and O4": "1 P at 1.51 to 1.52 Å, 1 Ca at 2.24 to 2.39 Å and 1 Fe at 2.13 to 2.29 Å", "O3": "2 P at 1.59 and 1.61 Å (126° apart)", "O6": "2 P at 1.61 and 1.62 Å (136° apart) and 1 Ca at 2.72 Å", "O7 and O10": "1 P at 1.49 to 1.50 Å and 1 Fe at 1.97 to 2.08 Å (P–O–Fe 128 to 172°)", "O9": "1 P at 1.52 Å, 2 Ca at 2.60 and 2.65 Å and 1 Fe at 2.64 Å", "O11": "1 P at 1.53 Å, 1 V at 2.03 Å (P–O–V 136°) and 1 Ca at 2.39 Å", "O12": "1 P at 1.51 Å, 1 Fe at 2.12 Å (P–O–Fe 126°) and 1 Ca at 2.67 Å"}, "shortest_distances_of_other_pairs_Å": {"Ca–P": 3.01, "Ca–Fe": 3.26, "Ca–V": 3.94}, "lowest_mixture_of_other_formulas": [{"formula": "CaFe2(P2O7)2", "space_group": "P-1", "share_of_atoms": 0.5, "formation_energy_eV_per_atom": -2.476, "structure_is_by_analogy": true}, {"formula": "CaV2(P2O7)2", "space_group": "P-1", "share_of_atoms": 0.5, "formation_energy_eV_per_atom": -2.69, "structure_is_by_analogy": true}], "energy_above_that_mixture_meV_per_atom": 74}, "notes_on_the_results": {"notes": ["The crystal's relaxation moved far from the starting structure.", "Through its 7 O, Ca shares a face with 1 Fe, edges with 3 P, and corners with 2 Ca, 2 Fe, 1 V and 2 P. Through its 6 O, Fe shares a face with 1 Ca, and corners with 2 Ca and 6 P. Through its 6 O, V shares corners with 1 Ca and 6 P. Through its 4 O, each P shares edges with 0 to 2 Ca, and corners with 0 to 1 Ca, 1 to 2 Fe, 1 to 2 V and 1 P (P–O–P 126 to 136°).", "Another structure of this formula, one from the Materials Project in space group P1 too but with its atoms arranged differently, lies 55 meV per atom below the crystal. That structure has a formation energy of −2.564 eV per atom and 12.5 Å³ per atom, and is listed with 21 atoms in its primitive cell. On its own mesh of k-points, that structure's gap is 1.3 eV in r²SCAN+U (a full calculation may find another magnetic order, and a gap that differs by about 1 eV).", "The magnetic order is undecided, since the lowest states are too close to rank with confidence.", "Occupations of the d shells' natural orbitals, out of 1 for each spin, with U = 2.5 eV on Fe and 1 eV on V: Fe, majority 1.00 × 3, 0.99 × 2 and minority 0.99, 0.10, 0.06, 0.04, 0.03; V, majority 0.98, 0.33, 0.28, 0.22 × 2 and minority 0.29, 0.26, 0.17 × 2, 0.11.", "The electrons with a U may settle in several states, and this is the lowest that a search found in this cell.", "The band gap runs from the top of the valence bands at the zone-boundary point k = (0.5, 0, 0) in the minority spin to the bottom of the conduction bands at the zone-boundary point k = (0.5, 0.5, 0) in the other. The least direct gap within one spin lies at the zone-boundary point k = (0.5, 0.5, 0). Here k is in the reciprocal axes of the conventional cell."]}, "run_times": {"relaxation_and_ground_state": ["The learned potential PET-OMat, first guess at the structure, which DFT may not use (21 atoms): 16 s on 4 vCPUs (AMD EPYC).", "r²SCAN+U single point, 29 runs (spin-polarised): from 18 s (21 atoms, 48 k-points, light settings) to 3.2 min (42 atoms, 84 k-points) on 16 vCPUs, summing to 25 min.", "r²SCAN+U single point, 3 runs (21 atoms, light settings): from 26 s to 43 s (both of those: 24 k-points, spin-polarised) on 4 vCPUs (Intel Xeon), summing to 98 s.", "r²SCAN+U search for the lowest filling of the orbitals, 2 runs (21 atoms, 12 k-points, spin-polarised, light settings): 67 s to 3.7 min each on 4 vCPUs (Intel Xeon).", "r²SCAN+U relaxation (21 atoms, 72 k-points, spin-polarised, 11 steps): 1.9 min on 16 vCPUs (Intel Xeon).", "r²SCAN+U single point with band energies, 3 runs (21 atoms, 168 k-points, spin-polarised): from 62 s (bands at 15 k-points) to 1.7 min (bands at 272 k-points) on 16 vCPUs (Intel Xeon), summing to 4.2 min.", "Together these used 8.6 vCPU-hours."]}}